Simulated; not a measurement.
{"formula": "CsPbI2Cl", "space_group": "P4/mmm", "property": "band gap", "method": {"name": "HSE06, without phonons or spin–orbit coupling, but for the values that name the coupling", "program": "dft", "known_error": "In our tests on 56 compounds of Tl, Pb or Bi, HSE06 without spin–orbit coupling missed the measured gap by 0.5 eV on average, and was usually too wide."}, "notes": ["The change that spin–orbit coupling makes to the gap is from HSE06 made self-consistent with it.", "If this is a halide perovskite, its gap with the coupling is far too narrow: in our tests by 0.5 eV with germanium, and in static cubic cells by 1.1 to 2.1 with tin and 1.5 with lead."], "structure": {"cell": {"a": 6.31, "c": 5.592}, "sites": [["Cs", "1a", 0, 0, 0], ["Pb", "1d", 0.5, 0.5, 0.5], ["I", "2e", 0, 0.5, 0.5], ["Cl", "1c", 0.5, 0.5, 0]], "relaxed_in": "r²SCAN+rVV10", "starting_structure": "a calculated one from the Alexandria database"}, "values": {"band_gap_eV": 1.87, "gap_type": "direct", "valence_top_at": "A", "conduction_bottom_at": "A", "least_direct_gap_eV": 1.87, "band_gap_with_spin_orbit_eV": 0.69, "least_direct_gap_with_spin_orbit_eV": 0.69}, "ground_state": {"method": "r²SCAN+rVV10", "program": "dft", "energy_above_hull_meV_per_atom": 56, "band_gap_eV": 1.64, "band_gap_with_spin_orbit_eV": 0.51, "magnetic_order": "none"}, "run_times": {"this_property": ["HSE06 single point with band energies, 2 runs (5 atoms): 6 s (3×3×3 k-mesh, bands at 1 k-point) and 7 s (54 k-points, bands at 2 k-points) on 16 vCPUs.", "HSE06+SOC single point with band energies (5 atoms, 3×3×3 k-mesh, bands at 1 k-point): 14 s on 16 vCPUs (AMD EPYC).", "Together these used 7.2 vCPU-minutes."]}}